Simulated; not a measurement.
{"formula": "SiO2", "space_group": "C222_1", "property": "point defect", "of": {"defect": "interstitial Li"}, "method": {"name": "HSE06 supercell at one k-point, with the atoms held where r²SCAN left them after a search in PBEsol, and corrected for its size", "program": "VASP 6.6.1, with our DFT code for the band gap and the permittivities, and pydefect 0.10.1 for the correction"}, "notes": ["Charges from +1 to −1 were calculated, in a supercell of 48 atoms whose images lie 9.6 Å apart. There, at one mean-value k-point, away from Γ, VASP relaxed nine defect structures with PBEsol, and then, with r²SCAN, the best at each charge that the defect held. A relaxation stops, often at its first step in the second functional, once it is predicted to gain under 4 meV more in the first or 8 meV in the second, and that gain is counted. One that runs out of steps may have up to 50 meV left. The size correction (after Kumagai and Oba) uses a static permittivity of 3.8 to 3.9 by axis.", "Only its likeliest places were calculated, so a lower one may have been missed. Only the nearest neighbours are listed, so longer bonds may be left out.", "The remaining notes are on the crystal's structure and ground state.", "The gap in r²SCAN is typically 20 to 30% too narrow, by our tests."], "caution": "Some of these results are doubtful; see the notes after them.", "structure": {"cell": {"a": 4.933, "b": 8.82, "c": 8.209}, "sites": [["Si", "8c", 0.0906, 0.1639, 0.4372], ["O", "4a", 0.809, 0, 0], ["O", "4b", 0, 0.1542, 0.25], ["O", "8c", 0.161, 0.2181, 0.9515]], "relaxed_in": "r²SCAN", "starting_structure": "a calculated one from the Materials Project"}, "values": {"host_band_gap_eV": 7.49, "stable_charges": [1, 0], "further_charges_may_be_stable": true, "transition_levels": [{"charges": "+1/0", "above_valence_band_eV": null, "below_conduction_band_eV": null}]}, "ground_state": {"method": "r²SCAN", "program": "our DFT code", "energy_above_hull_meV_per_atom": 9, "magnetic_order": "none"}, "notes_on_the_results": {"notes": ["VASP then ran HSE06 on two of the defect's structures and on the perfect cell, with the atoms held. Those are the states that were stable in r²SCAN or might become so, and the hybrid hasn't tested any other charge. The valence-band top is the perfect cell's highest level, moved by r²SCAN's step from its k-point to the true top, and the gap of 7.5 eV is HSE06's by our DFT code.", "As the Fermi level rises through the gap, the defect's charge goes from +1 to 0. (+1/0) isn't settled: at a charge of 0, the study in r²SCAN, with self-interaction taken out, traps its electron, and the hybrid binds it less than that study does, and by under 0.6 eV if at all, on a structure from that study. It isn't known whether the defect can turn negative.", "Counting from the valence-band top, the study from r²SCAN's energies, in the same gap, has (+1/0) at 5.78 eV. That study's energy at a charge of 0 isn't plain r²SCAN's, whose self-interaction tends to spread a carrier. The trapped electron's energy is taken from its orbital, as calculated in the same structure without that carrier.", "At a charge of +1, it has 5 O at 2.00 to 2.39 Å.", "With self-interaction taken out, the study in r²SCAN traps an electron 1.71 eV from the conduction-band bottom, at a charge of 0. Methods can differ by half an eV or more on such a carrier, even on one structure.", "At a charge of +1 and −1 at least one starting structure didn't settle, or rearranged the whole cell, and is left out.", "These further numbers aren't settled. A state at a charge of 0 isn't counted, since a carrier is bound less than in r²SCAN with its self-interaction taken out. If it is counted, then by HSE06's own states, at +1 and 0, (+1/0) lies 0.51 eV below the conduction-band bottom.", "No starting structure put a second electron into the first one's distortion, so a state with two may lie lower than any here, which would deepen its level or add one.", "HSE06 often makes so wide a gap too narrow, by a few tenths of an eV or, in the widest, by over 2 eV, so levels may lie further from one edge or both than is given, and one just inside the true gap may be missed.", "The remaining notes are on the crystal's structure and ground state.", "The crystal's relaxation began in space group P2_1 with 12 atoms in the primitive cell, and ended within 0.03 Å of the higher symmetry of space group C222_1.", "The crystal lies 9 meV per atom above another structure of this formula, a measured one (COD 9005017) in space group P3_221."], "on_the_method": {"known_error": "This sort of defect wasn't checked systematically, but donors' levels deeper than 0.1 eV were 0.3 eV from measured ones on average, and anion vacancies' 0.5 eV."}}, "run_times": {"this_property": ["Our DFT code, r²SCAN single point, 2 runs (12 atoms): 14 s (48 k-points) and 34 s (256 k-points) on 4 vCPUs (AMD EPYC).", "Our DFT code, HSE06 single point with band energies (12 atoms, 32 k-points, bands at 1 k-point): 30 s on 16 vCPUs (AMD EPYC).", "Our DFT code, r²SCAN single point with band energies (12 atoms, 108 k-points, bands at 4 k-points): 21 s on 4 vCPUs (AMD EPYC).", "Our DFT code, r²SCAN DFPT Γ-point phonons, permittivity and Born charges with their ground state (12 atoms, 48 k-points, further k-points of its own for the field's response): 19 s on 16 vCPUs (AMD EPYC).", "pydefect, finite-size charge corrections, 15 runs: 2 to 3 s each on 4 vCPUs (AMD EPYC), summing to 33 s.", "Its runs, timed or not, include those on the perfect crystal, and the semilocal search for the defect's structures."]}}